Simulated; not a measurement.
{"formula": "MnCoP2", "space_group": "Pmn2_1", "property": "plasma frequency and Fermi velocity", "method": {"name": "r²SCAN", "program": "The DFT code and BoltzTraP2 26.3.1", "known_error": "In our tests on 28 metals, its plasma frequencies missed the measured ones by 13% in the median and were mostly too high, most of all in the magnets Fe and FeSn, at 1.7 and 2.6 times the measured."}, "notes": ["BoltzTraP2 interpolated the bands from 504 irreducible k-points. The sums over the Fermi surface are at 300 K, without spin–orbit coupling. The plasma frequency is Drude's, unscreened. All electrons are taken to have one mean free path λ, which isn't calculated. Correlations that make electrons heavier are left out.", "These are the figures of the magnetic order that is given, and can change much with that order.", "The remaining notes are on the crystal's structure and ground state.", "r²SCAN puts the magnetic metals Cr, Fe and Co too low in energy beside many of their compounds, so one that has been made can seem unstable, most of all where that element is among its competing phases.", "r²SCAN can give a metal moments that are too large, or that the real one lacks, and can choose the wrong order."], "caution": "The crystal's structure or ground state is in some doubt; see the notes after the results.", "structure": {"cell": {"a": 3.224, "b": 5.102, "c": 5.672}, "sites": [["Mn", "2a", 0, 0.2464, 0], ["Co", "2a", 0, 0.7515, 0.1024], ["P", "2a", 0, 0.0625, 0.3789], ["P", "2a", 0, 0.5532, 0.7255]], "relaxed_in": "r²SCAN", "starting_structure": "a calculated one from the Open Quantum Materials Database"}, "values": {"plasma_frequency_eV": 2.15, "rms_fermi_velocity_1e5_m_per_s": 1.76, "resistivity_times_mean_free_path_1e-16_ohm_m2": 20.8, "lowest_plasma_frequency_eV": 0.97, "highest_plasma_frequency_eV": 3.25, "resistivity_times_mean_free_path_along_best_axis_1e-16_ohm_m2": 10.0, "resistivity_times_mean_free_path_along_worst_axis_1e-16_ohm_m2": 82.9}, "ground_state": {"method": "r²SCAN", "program": "dft", "energy_above_hull_meV_per_atom": 69, "magnetic_order": "antiferromagnetic"}, "notes_on_the_results": {"notes": ["The plasma frequency is 3.25 eV along a, 1.55 along c and 0.97 along b, with a root mean square of 2.15. On their own k-mesh, these sums have 0.67 states per eV and atom at the Fermi level.", "The resistivity times λ is 10.0 × 10⁻¹⁶ Ω m² along a, 30.8 along c and 82.9 along b, with a harmonic mean of 20.8.", "The remaining notes are on the crystal's structure and ground state.", "Another structure of this formula, one from the Materials Project in space group Pmc2_1, lies 13 meV per atom below the crystal."]}, "run_times": {"this_property": ["r²SCAN single point with band energies, 5 runs (16 atoms, 512 k-points, spin-polarised): from 38 s (bands at 80 k-points) to 1.9 min (bands at 320 k-points) on 16 vCPUs (Intel Xeon), summing to 7.2 min.", "BoltzTraP2, band interpolation and Boltzmann transport, 3 runs (16 atoms, 12 bands): from 5 s (195 irreducible k-points) to 7 s (504 irreducible k-points) on 4 vCPUs (Intel Xeon), summing to 18 s.", "Together these used 1.9 vCPU-hours."]}}